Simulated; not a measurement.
{"formula": "YCoGe3", "space_group": "Cmmm", "property": "Bader charges", "method": {"name": "r²SCAN, with Bader's analysis of the density", "program": "our DFT code", "known_error": "In our tests on over 100 crystals, our DFT code's and VASP's mean charges of an element differed by 0.01 e in the median, and by about 0.3 e at most, in perchlorates, where our DFT code's match a calculation with all the electrons."}, "notes": ["Sites are numbered by element in the order of the structure's list, and are given only where an element's atoms differ by 0.05 e or more.", "A Bader charge is not an oxidation state: in a salt it's usually smaller, and in an alloy it also counts how the atoms share the space.", "Our own script averages the atoms' charges, and gives any maximum of the density on a bond between two like atoms of a non-metal or metalloid to those atoms.", "Electrons between the atoms, as in an electride, count as an atom's unless the density has a maximum there."], "caution": "The crystal's structure or ground state is in some doubt; see the notes after the results.", "values": {"mean_charges_e": {"Y": 1.7, "Co": -0.56, "Ge": -0.38}, "charges_of_unlike_sites_e": {"Ge1": -0.12, "Ge2": -0.12, "Ge3": -0.9}, "mean_basin_volumes_Å3": {"Y": 15.4, "Co": 14.3, "Ge": 19.9}}, "structure": {"cell": {"a": 4.08, "b": 21.432, "c": 4.088}, "sites": [["Y", "4i", 0, 0.1689, 0], ["Co", "4j", 0, 0.3913, 0.5], ["Ge", "4i", 0, 0.4423, 0], ["Ge", "4j", 0, 0.058, 0.5], ["Ge", "4j", 0, 0.2858, 0.5]], "relaxed_in": "r²SCAN", "starting_structure": "a calculated one from the Alexandria database"}, "ground_state": {"method": "r²SCAN", "program": "our DFT code", "energy_above_hull_meV_per_atom": 0, "magnetic_order": "none"}, "notes_on_the_results": {"notes": ["The remaining notes are on the crystal's structure and ground state.", "Learned potentials relaxed some other structures of this formula and put them higher, and DFT didn't calculate them, so one may still be lower."]}, "run_times": {"this_property": ["Our DFT code, r²SCAN single point with Bader charges (10 atoms, 560 k-points): 56 s on 4 vCPUs (AMD EPYC)."]}}